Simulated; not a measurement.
{"formula": "BaSrTiS4", "space_group": "P2_1/m", "property": "band gap under pressure", "method": {"name": "r²SCAN+rVV10, from cells of slightly less and more volume with the shape and atoms relaxed, at 0 K", "program": "dft", "known_error": "In our tests of r²SCAN on nine mostly stiff crystals without moments, the gap's dE/d ln V was on average 1.0 eV from the measured one and its dE/dP 7 meV per GPa, though a soft crystal's error per GPa can be many times that."}, "notes": ["The remaining notes are on the crystal's structure and ground state.", "The gap in r²SCAN+rVV10 is typically 20 to 30% too narrow, by our tests."], "caution": "Some of these results are doubtful; see the notes after them.", "values": {"gap_slope_with_pressure_meV_per_GPa": -27.1, "gap_slope_with_log_volume_eV": 0.96, "least_direct_gap_slope_with_log_volume_eV": 0.96, "hydrostatic_bulk_modulus_GPa": 35.4}, "structure": {"cell": {"a": 6.799, "b": 6.709, "c": 8.652, "beta": 108.51}, "sites": [["Ba", "2e", 0.2219, 0.25, 0.4296], ["Sr", "2e", 0.2805, 0.25, 0.9515], ["Ti", "2e", 0.7203, 0.25, 0.8062], ["S", "2e", 0.902, 0.25, 0.0715], ["S", "2e", 0.9188, 0.25, 0.6399], ["S", "4f", 0.503, 0.0059, 0.2508]], "relaxed_in": "r²SCAN+rVV10", "starting_structure": "a calculated one from the Alexandria database"}, "ground_state": {"method": "r²SCAN+rVV10", "program": "dft", "energy_above_hull_meV_per_atom": 20, "band_gap_eV": 2.5, "magnetic_order": "none"}, "notes_on_the_results": {"notes": ["With 2% less and more volume (steps of 0.02 in ln V), and the shape and atoms relaxed, the pressure changes by +0.74 and −0.68 GPa, which is a bulk modulus of 35.4 GPa. Each 1% of volume changes a by 0.44%, b by 0.44% and c by 0.07%, and the angles too.", "The r²SCAN+rVV10 gap changes by −22 meV when squeezed and by +17 meV when stretched, so dE/d ln V is 0.96 eV and dE/dP is −27.1 meV per GPa.", "The gap stays direct, so the least direct gap has nearly the same slope.", "A slope of under 1 eV in the volume is within the method's error, so even its sign is unsure."]}, "run_times": {"this_property": ["r²SCAN+rVV10 relaxation in a fixed cell, 9 runs (14 atoms, 96 k-points): from 13 s (1 step) to 32 s (5 steps) on 16 vCPUs (AMD EPYC), summing to 3.3 min.", "r²SCAN+rVV10 single point with band energies, 3 runs (14 atoms, 24 k-points, bands at 52 k-points): 11 to 16 s each on 16 vCPUs (AMD EPYC), summing to 42 s.", "Together these used 65 vCPU-minutes."]}}